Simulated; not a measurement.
{"formula": "PbLuCuSe3", "space_group": "Cmcm", "property": "relaxed structure and formation energy", "method": {"name": "r²SCAN", "program": "dft", "known_error": "On compounds other than oxides and halides in our tests, it missed measured formation enthalpies by 0.06 eV per atom and volumes by 1.6% on average. Its competing phases and elements may have used any of our builds. Put on one zero, their energies agreed within 0.13 meV per atom in nine of ten, but about one magnetic run in fifty ended in another state."}, "notes": ["A learned potential took the relaxation's first steps, and DFT finished it. No distortion of lower symmetry was looked for, except any that an order of spins or orbitals brings, so the crystal may be unstable against one.", "The values with spin–orbit coupling rest on a further run, with no atom moved. All the others leave it out. In our tests on four compounds of Pb, formation energies lay 0.12 eV per atom below measured enthalpies on average without the coupling, and 0.03 below with it.", "The hull is built from a list of measured and predicted phases of these elements, in the same method. Most of those were relaxed by a learned potential and then loosely by DFT, which in a few left the potential's cell as it was.", "In our tests the cohesive energies of 22 transition metals missed by 0.4 eV per atom on average, and a compound carries its elements' errors in proportion.", "Without spin–orbit coupling, which lowers free atoms of Tl, Pb, Bi and Po, the cohesive energy is too high.", "A label such as Se1 counts that element's sites, in the structure's order.", "r²SCAN puts Cu's and Ag's filled d levels too high, so such a compound's gap is typically 0.6 to 1.1 eV too narrow, and can close.", "With spin–orbit coupling a gap in r²SCAN is usually too narrow, so it needn't be nearer the real one than the gap without."], "caution": "Some of these results are doubtful; see the notes after them.", "values": {"formation_energy_eV_per_atom": -1.139, "energy_above_hull_meV_per_atom": 0, "cohesive_energy_eV_per_atom": 4.24, "band_gap_eV": 1.3, "gap_is_direct": false, "least_direct_gap_eV": 1.62, "density_g_per_cm3": 8.02, "volume_Å3_per_atom": 23.55, "magnetic_order": "none", "formation_energy_with_spin_orbit_eV_per_atom": -1.096, "band_gap_with_spin_orbit_eV": 0.95, "least_direct_gap_with_spin_orbit_eV": 1.35, "dimensions_of_bonding": 3, "is_polar": false, "nearest_neighbours_Å": {"Cu–Se": 2.43, "Lu–Se": 2.81, "Pb–Se": 3.14}, "neighbours": {"Pb": "8 Se (6 at 3.14 and 2 at 3.63 Å) and 2 Cu at 3.50 Å [1 more Se at 4.34 Å]", "Lu": "6 Se (2 at 2.81 and 4 at 2.82 Å) [LuSe₆ octahedron]", "Cu": "4 Se (2 at 2.43 and 2 at 2.49 Å), 4 Lu at 3.31 Å and 2 Pb at 3.50 Å [CuSe₄ tetrahedron]", "Se1": "2 Cu at 2.49 Å (107° apart), 2 Lu at 2.81 Å and 2 Pb at 3.14 Å", "Se2": "1 Cu at 2.43 Å, 2 Lu at 2.82 Å and 3 Pb (2 at 3.14 and 1 at 3.63 Å)"}, "lowest_mixture_of_other_formulas": [{"formula": "Lu2Se3", "space_group": "Fddd", "share_of_atoms": 0.417, "formation_energy_eV_per_atom": -2.096, "structure_is_from": "the Materials Project"}, {"formula": "PbSe", "space_group": "Fm-3m", "share_of_atoms": 0.333, "formation_energy_eV_per_atom": -0.676, "structure_is_from": "the Materials Project"}, {"formula": "Cu3Se2", "space_group": "P-42_1m", "share_of_atoms": 0.208, "formation_energy_eV_per_atom": -0.191, "structure_is_from": "the Materials Project"}, {"formula": "Cu", "share_of_atoms": 0.042}], "energy_above_that_mixture_meV_per_atom": -1}, "measured": ["Measured on CuLuPbSe3 (orthorhombic): density 8.09 g/cm³ (calculated from X-ray cell)."], "structure": {"cell": {"a": 4.012, "b": 13.524, "c": 10.418}, "sites": [["Pb", "4c", 0, 0.2432, 0.25], ["Lu", "4a", 0, 0, 0], ["Cu", "4c", 0, 0.5311, 0.25], ["Se", "4c", 0, 0.922, 0.25], ["Se", "8f", 0, 0.362, 0.5622]], "relaxed_in": "r²SCAN", "before_relaxation": {"source": "a calculated one from the Materials Project", "space_group": "Cmcm", "cell": {"a": 4.035, "b": 13.595, "c": 10.456}, "sites": [["Pb", "4c", 0, 0.2433, 0.25], ["Lu", "4a", 0, 0, 0], ["Cu", "4c", 0, 0.5321, 0.25], ["Se", "4c", 0, 0.9216, 0.25], ["Se", "8f", 0, 0.3612, 0.5604]]}}, "notes_on_the_results": {"notes": ["In a separate calculation of its elastic constants at 0 K, a strain lowered the structure's energy, so it came out mechanically unstable. These values are for it undistorted.", "Through its 8 Se, Pb shares faces with 2 Pb, edges with 4 Pb, 6 Lu and 3 Cu, and corners with 4 Lu and 4 Cu. Through its 6 Se, Lu shares edges with 6 Pb, 2 Lu and 4 Cu, and corners with 4 Pb and 2 Lu (Lu–Se–Lu 136°). Through its 4 Se, Cu shares edges with 3 Pb and 4 Lu, and corners with 4 Pb and 2 Cu (Cu–Se–Cu 107°).", "The formation energy is relative to fcc Pb, hcp Lu (ferromagnetic in r²SCAN, unlike the real metal; the moments lower that metal by about 25 meV per Lu atom), fcc Cu and trigonal Se.", "Another structure of this formula, one from the Materials Project in space group Pnma, lies 1 meV per atom below the crystal, which counts as a tie, and has nearly the same volume.", "The relaxed crystal is itself among the listed phases, one from the Materials Project, and the Materials Project or the COD lists a sample in its space group.", "No moments survive from a start with parallel spins.", "The band gap is indirect, from the zone-boundary point k = (0, 1, 0) to a point near k = (0.37, 1, 0). The least direct gap lies at the zone-boundary point k = (0, 1, 0). Here k is in the reciprocal axes of the conventional cell."]}, "run_times": {"relaxation_and_ground_state": ["r²SCAN single point, 2 runs (12 atoms): 15 s (24 k-points) and 30 s (48 k-points, spin-polarised) on 4 vCPUs (AMD EPYC).", "r²SCAN relaxation (12 atoms, 48 k-points, 7 steps): 76 s on 4 vCPUs (AMD EPYC).", "r²SCAN relaxation (12 atoms, 144 k-points, 2 steps): 10 s on 16 vCPUs (AMD EPYC).", "r²SCAN single point with band energies (12 atoms, 48 k-points, bands at 66 k-points): 9 s on 16 vCPUs (AMD EPYC).", "r²SCAN single point with band energies, 2 runs (12 atoms, 48 k-points): 20 s (bands at 25 k-points) and 20 s (bands at 11 k-points) on 4 vCPUs (AMD EPYC).", "r²SCAN+SOC single point with band energies, 2 runs (12 atoms, 24 k-points): 13 s (bands at 11 k-points) and 18 s (with a search for the band edges over many further k-points) on 16 vCPUs (AMD EPYC).", "Together these used 24 vCPU-minutes."]}}